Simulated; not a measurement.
{"formula": "In", "space_group": "I4/mmm", "property": "relaxed structure and ground state", "method": {"name": "r²SCAN", "program": "VASP 6.6.1", "in_general": "The crystal is relaxed with density functional theory in VASP, a plane-wave PAW code, using r²SCAN, a meta-GGA functional, with spin. DFT starts from a learned potential's guess (PET-MAD or PET-OMat) where that lies near the starting structure, and from the starting structure too where the guess goes far. A few collinear magnetic orders are tried wherever a moment survives, and the relaxation keeps the starting symmetry unless such an order lowers it. All this is at 0 K, for perfectly ordered crystals, without zero-point energy, spin–orbit coupling, a Hubbard U or long-range dispersion forces. VASP gives the energies, forces and stresses, and our own optimiser moves the atoms and the cell, with the stress corrected for the finite cutoff."}, "structure": {"cell": {"a": 3.174, "c": 5.23}, "sites": [["In", "2a", 0, 0, 0]], "relaxed_in": "r²SCAN", "starting_structure": "a measured one from the Crystallography Open Database", "before_relaxation": {"space_group": "I4/mmm", "cell": {"a": 3.251, "c": 4.947}, "sites": [["In", "2a", 0, 0, 0]]}}, "values": {"volume_Å3_per_atom": 26.34, "density_g_per_cm3": 7.24, "formation_energy_eV_per_atom": -0.003, "cohesive_energy_eV_per_atom": 2.4, "band_gap_eV": 0.0, "magnetic_order": "none"}, "measured": ["Measured at an unlisted temperature: a = 3.251 Å and c = 4.947 Å (Moshopoulou et al., Acta Crystallographica B, 2006; COD 2100456). The relaxed volume is 0.8% larger."], "notes_on_the_results": {"notes": ["Relaxed In: space group I4/mmm, 1 atom in the primitive cell, 26.34 Å³ per atom, 7.24 g/cm³", "Neighbours: In has 12 In (4 at 3.17 and 8 at 3.45 Å) [cuboctahedron].", "Formation energy: −0.003 eV per atom, from tetragonal In (space group I4/mmm).", "Magnetism: no moments survive from a start with parallel spins.", "Band gap (r²SCAN): none, so it is a metal. The density of states at the Fermi level, averaged over about 0.1 eV, is 0.40 per eV per atom."]}, "run_times": {"this_calculation": ["VASP, r²SCAN single point (1 atom, 200 k-points, spin-polarised, light settings): 21 s on 4 vCPUs (AMD EPYC).", "The learned potential PET-OMat, finite-difference Hessian to precondition DFT's relaxation, 2 runs (1 atom): 8 to 10 s each on 4 vCPUs (AMD EPYC).", "VASP, r²SCAN relaxation, 2 runs (1 atom): 2.6 min (2,000 k-points, 5 steps) and 2.8 min (4,000 k-points, 3 steps) on 4 vCPUs (AMD EPYC).", "VASP, r²SCAN single point with band energies (1 atom, 12×12×12 k-mesh, bands at 349 k-points): 64 s on 4 vCPUs (AMD EPYC).", "Together these used 29 vCPU-minutes."]}}